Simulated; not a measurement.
{"formula": "Sr2Pt4GaSn3", "space_group": "P-4m2", "property": "plasma frequency and Fermi velocity", "method": {"name": "r²SCAN", "program": "The DFT code and BoltzTraP2 26.3.1", "known_error": "In our tests on 28 metals, its plasma frequencies missed the measured ones by 13% in the median and were mostly too high, most of all in the magnets Fe and FeSn, at 1.7 and 2.6 times the measured."}, "notes": ["BoltzTraP2 interpolated the bands from 594 irreducible k-points. The sums over the Fermi surface are at 300 K, without spin–orbit coupling. The plasma frequency is Drude's, unscreened. All electrons are taken to have one mean free path λ, which isn't calculated. Correlations that make electrons heavier are left out."], "values": {"plasma_frequency_eV": 4.54, "rms_fermi_velocity_1e5_m_per_s": 5.98, "resistivity_times_mean_free_path_1e-16_ohm_m2": 14.8, "lowest_plasma_frequency_eV": 3.06, "highest_plasma_frequency_eV": 5.12, "resistivity_times_mean_free_path_along_best_axis_1e-16_ohm_m2": 11.4, "resistivity_times_mean_free_path_along_worst_axis_1e-16_ohm_m2": 35.9}, "structure": {"cell": {"a": 4.583, "c": 10.668}, "sites": [["Sr", "2g", 0, 0.5, 0.2507], ["Pt", "1a", 0, 0, 0], ["Pt", "1b", 0.5, 0.5, 0], ["Pt", "2g", 0, 0.5, 0.6228], ["Ga", "1c", 0.5, 0.5, 0.5], ["Sn", "1d", 0, 0, 0.5], ["Sn", "2g", 0, 0.5, 0.8717]], "relaxed_in": "r²SCAN", "starting_structure": "a calculated one from the Alexandria database"}, "ground_state": {"method": "r²SCAN", "program": "dft", "energy_above_hull_meV_per_atom": 26, "magnetic_order": "none"}, "notes_on_the_results": {"notes": ["The plasma frequency is 5.12 eV in the ab plane and 3.06 along c, with a root mean square of 4.54. On their own k-mesh, these sums have 0.49 states per eV and atom at the Fermi level.", "The resistivity times λ is 11.4 × 10⁻¹⁶ Ω m² in the ab plane and 35.9 along c, with a harmonic mean of 14.8."]}, "run_times": {"this_property": ["r²SCAN single point with band energies (10 atoms, 196 k-points, bands at 40 k-points): 21 s on 4 vCPUs (AMD EPYC).", "r²SCAN single point with band energies, 6 runs (10 atoms, 196 k-points): from 14 s (bands at 105 k-points) to 50 s (bands at 320 k-points) on 16 vCPUs (AMD EPYC), summing to 3.0 min.", "BoltzTraP2, band interpolation and Boltzmann transport, 4 runs (10 atoms, 8 bands): from 5 s (40 irreducible k-points) to 10 s (594 irreducible k-points) on 4 vCPUs (AMD EPYC), summing to 30 s.", "Together these used 52 vCPU-minutes."]}}